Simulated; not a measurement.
{"material": "amorphous SiO₂/largely crystalline HfO₂ with an oxide layer of 75% Dy and 25% Tl", "family": "dipole layers between amorphous silica and largely crystalline hafnia", "design": {"dopant": "Tl", "codopant": "Dy", "share": 75}, "added_cations_1e14_per_cm2": {"Dy": 5.44, "Tl": 1.81}, "method": "Learned potentials made this structure. NEP89 quenched the two films, and PET-MAD relaxed them, and then, with every mass set to 25 u, melted the middle of the stack at 5000 K, held it at 3200 K for 4.5 ps, cooled it to 1400 K in 9 ps and then to 100 K, and relaxed it. r²SCAN in our DFT code at 500 eV (PAW, Γ point, dipole correction) then relaxed it for up to 12 steps, towards 0.12 eV/Å. Atoms tagged 0 stayed where the potentials put them, and those tagged 2 moved as one body. The undoped stacks' and crystalline oxides' values were calculated beforehand in our DFT code, with the same PAW files. A threshold shift is the vacuum step of a blank, which is the same stack with a layer of HfO₂, less this stack's. The learned potential is poor for open 4f shells, so it melted Y in place of Dy, and only the DFT relaxation tells the two apart. There Dy is trivalent, with its 4f electrons held in the core, so their levels are left out of the gap.", "check_against_measurements": "This method missed its check: for six elements, differences between mean shifts were 0.32 V off, where 0.25 was allowed and predicting no change gives 0.44. That supports a large change's direction, and not its size. The other quantities are unchecked. Measured with Dy alone, in other stacks: about −0.25 V from a 1 nm cap, of which an unknown share reached the interface (Van Elshocht et al., Journal of Vacuum Science and Technology B 27, 209, 2009). No measured shift was compared for Tl.", "limits": "There is no silicon channel, gate metal or fixed charge, and the layer was put at the interface by hand. The potentials have no explicit long-range electrostatics. PET-MAD's energies favour large dipoles more than r²SCAN's do, so it probably exaggerates differences between layers. The slab's free faces can set its gap. The melt's height is fixed by an assumed volume for each oxide, which the added thickness mostly repeats.", "note": "This is one small glass. Its step scatters from glass to glass by 0.6 to 1.2 V, depending on the layer, so only the mean of many is a prediction. A state's shares are as our DFT code divides it among the atoms, and another division would give other shares.", "caution": "Some of these results are doubtful; see the notes after them.", "zero_of_the_shifts": "The blank only adds HfO₂ to HfO₂, which should shift nothing, yet its vacuum step lies 0.26 ± 0.05 V from that of the stack with no layer, for an unknown cause. So the zero of these shifts is unsure by about that much, and those from the blank were mostly more negative than the measured ones.", "threshold_shift_of_all_cells_V": {"mean": -0.504, "standard_error": 0.078, "cells": 124, "mean_from_the_stack_with_no_layer": -0.222}, "r2SCAN": {"vacuum_step_hafnia_less_silica_eV": -0.443, "slab_gap_eV": 3.519, "highest_filled_state_shares": {"Si": 0.0, "O": 0.95, "Hf": 0.05, "Dy": 0.0, "Tl": 0.0}, "lowest_empty_state_shares": {"Si": 0.0, "O": 0.32, "Hf": 0.03, "Dy": 0.08, "Tl": 0.57}, "threshold_shift_V": -0.953, "largest_force_left_eV_per_angstrom": 0.609, "dopants": {"Dy": {"effective_coordination_number": 4.88, "oxygen_bond_angstrom": 2.219, "share_of_its_oxygens_on_Si": 0.4, "share_of_its_oxygens_on_Hf": 0.5}, "Tl": {"effective_coordination_number": 2.52, "oxygen_bond_angstrom": 2.575, "share_of_its_oxygens_on_Si": 0.2, "share_of_its_oxygens_on_Hf": 0.8}}, "Si_O_Si_bridges": 44, "oxygens_on_one_Si": 8, "O_O_bonds": 0}, "structure_from_the_learned_potentials": {"cell_angstrom": [10.5, 10.5, 29.0], "elements": "Si O O Si O O O O O O O O O O Si O O O O Si O Si O Si O O O Si O O Si O Si Si O O O O O Si O O Si Si Si Si Si O O O O O O Si Si O O O Si Si Si Si O O O O O O Si Si O O O O Hf O O Hf Hf O O Hf O O O O O Hf Hf O O Hf Hf O O Hf O O O O O Hf O O O Hf Hf Hf O O Hf O O O Hf O O O O O O O O Hf O Hf Hf Hf Hf O O O O O O O O Hf Hf Hf Hf O O O O Dy O O O Dy Dy O O O O Dy Tl O Dy Dy O Tl", "tags": "100111110011010010000000101011011001100100010100000110010011110011111001221221222221111112221121211121212221121212221122112211212111221212221111111111111111111111", "positions_angstrom": [[5.52, 5.166, 9.828], [6.033, 1.217, 6.25], [3.886, 8.082, 8.566], [2.975, 3.352, 11.047], [1.276, 0.904, 12.056], [0.188, 6.35, 11.868], [10.249, 0.348, 9.838], [6.794, 4.253, 10.241], [4.447, 2.524, 7.977], [1.002, 2.716, 5.213], [3.256, 2.597, 12.464], [7.683, 2.049, 11.12], [8.086, 0.843, 7.936], [1.615, 7.681, 9.789], [3.244, 1.565, 8.506], [6.092, 9.52, 7.782], [1.558, 4.133, 11.348], [9.304, 9.105, 7.985], [6.905, 5.936, 5.979], [1.547, 9.244, 5.817], [5.449, 5.414, 8.229], [9.769, 4.477, 8.446], [0.288, 3.91, 7.346], [2.596, 6.413, 5.94], [6.474, 0.161, 12.342], [10.462, 9.365, 5.538], [7.878, 10.042, 10.175], [6.982, 0.121, 6.952], [2.386, 7.275, 12.388], [4.14, 4.448, 10.61], [2.14, 1.703, 5.828], [9.27, 4.147, 11.546], [9.716, 8.395, 15.58], [4.805, 9.402, 8.753], [7.857, 9.764, 5.884], [8.96, 3.274, 9.149], [9.76, 9.85, 16.352], [8.753, 5.523, 7.756], [1.642, 5.239, 5.342], [2.679, 1.1, 12.886], [5.622, 3.816, 6.077], [9.032, 7.354, 5.921], [8.516, 5.862, 6.192], [7.796, 0.493, 11.497], [4.952, 2.414, 6.426], [0.074, 0.025, 11.445], [9.152, 8.893, 6.35], [4.192, 6.049, 5.92], [2.104, 0.169, 5.276], [2.278, 7.878, 5.235], [9.487, 4.816, 5.331], [2.822, 2.17, 9.94], [0.393, 8.964, 11.628], [5.515, 5.344, 6.593], [2.284, 7.912, 8.317], [5.141, 9.524, 10.343], [2.138, 6.531, 7.495], [2.01, 1.713, 7.464], [8.932, 10.356, 8.964], [1.199, 7.61, 11.364], [0.15, 4.909, 11.107], [8.145, 3.452, 10.539], [3.814, 0.082, 8.344], [1.738, 9.137, 7.42], [0.101, 5.278, 9.551], [9.203, 0.32, 12.292], [5.639, 6.56, 10.548], [3.763, 0.064, 12.292], [5.138, 9.805, 11.945], [0.465, 4.179, 5.756], [3.65, 2.209, 5.478], [5.227, 8.524, 12.911], [7.322, 10.102, 23.72], [2.074, 3.091, 23.738], [7.717, 8.343, 19.7], [2.074, 10.096, 23.726], [4.517, 6.588, 23.787], [2.392, 8.404, 19.601], [5.946, 3.091, 22.246], [9.761, 3.095, 23.784], [7.321, 3.098, 23.714], [0.701, 10.096, 22.254], [9.763, 6.598, 23.778], [2.059, 4.365, 15.145], [1.002, 4.737, 18.161], [0.564, 8.46, 14.641], [3.644, 1.25, 17.883], [4.977, 3.056, 18.264], [7.582, 4.752, 19.681], [2.074, 6.598, 23.736], [4.517, 3.086, 23.782], [0.703, 3.098, 22.263], [2.423, 4.918, 19.612], [8.749, 3.067, 20.01], [10.086, 4.846, 21.968], [5.015, 10.062, 18.249], [2.11, 8.344, 21.774], [0.975, 10.191, 20.053], [6.218, 10.153, 20.095], [3.544, 10.112, 19.789], [7.358, 8.346, 21.769], [10.137, 6.418, 18.343], [10.084, 8.347, 21.962], [0.966, 6.687, 19.932], [2.113, 4.848, 21.781], [8.616, 8.346, 23.351], [3.366, 1.339, 23.359], [7.555, 1.325, 19.659], [5.599, 6.589, 16.531], [7.36, 4.854, 21.765], [2.386, 1.325, 19.589], [4.517, 10.088, 23.784], [8.72, 6.451, 19.833], [9.763, 10.096, 23.777], [8.613, 1.346, 23.348], [7.357, 1.347, 21.762], [1.087, 1.599, 17.915], [6.25, 6.556, 20.116], [10.085, 1.349, 21.964], [4.83, 1.339, 21.963], [4.533, 3.14, 16.259], [6.292, 4.681, 18.153], [4.835, 4.842, 21.971], [3.366, 8.338, 23.36], [6.193, 3.029, 20.103], [5.053, 6.654, 18.472], [8.613, 4.846, 23.351], [10.181, 10.134, 18.35], [5.947, 10.092, 22.252], [0.979, 3.039, 20.153], [6.244, 1.335, 18.059], [5.378, 5.949, 14.012], [2.11, 1.351, 21.774], [4.833, 8.34, 21.969], [8.995, 4.696, 18.028], [7.323, 6.597, 23.73], [8.744, 10.152, 19.859], [0.704, 6.597, 22.259], [5.952, 6.592, 22.257], [3.369, 4.839, 23.364], [10.2, 3.086, 18.603], [9.289, 8.292, 18.369], [3.492, 6.642, 19.932], [3.766, 5.024, 18.004], [10.108, 6.869, 16.272], [4.462, 6.598, 12.272], [4.829, 9.66, 16.142], [2.938, 7.119, 15.276], [2.484, 0.909, 14.481], [2.611, 9.047, 16.032], [2.513, 2.389, 16.089], [1.335, 8.849, 17.876], [3.787, 8.282, 18.046], [6.382, 8.431, 18.23], [8.201, 8.227, 15.011], [1.176, 6.336, 14.442], [7.598, 4.99, 15.809], [3.478, 3.101, 19.682], [4.111, 5.224, 15.641], [6.018, 8.076, 15.052], [9.023, 1.437, 18.068], [7.815, 0.925, 15.764]]}, "structure_after_r2SCAN": {"cell_angstrom": [10.5, 10.5, 29.0], "elements": "Si O O Si O O O O O O O O O O Si O O O O Si O Si O Si O O O Si O O Si O Si Si O O O O O Si O O Si Si Si Si Si O O O O O O Si Si O O O Si Si Si Si O O O O O O Si Si O O O O Hf O O Hf Hf O O Hf O O O O O Hf Hf O O Hf Hf O O Hf O O O O O Hf O O O Hf Hf Hf O O Hf O O O Hf O O O O O O O O Hf O Hf Hf Hf Hf O O O O O O O O Hf Hf Hf Hf O O O O Dy O O O Dy Dy O O O O Dy Tl O Dy Dy O Tl", "tags": "100111110011010010000000101011011001100100010100000110010011110011111001221221222221111112221121211121212221121212221122112211212111221212221111111111111111111111", "positions_angstrom": [[5.526, 5.218, 9.833], [6.033, 1.217, 6.25], [3.886, 8.082, 8.566], [3.006, 3.395, 10.997], [1.336, 0.901, 11.938], [0.198, 6.394, 11.847], [10.264, 0.413, 9.777], [6.854, 4.391, 10.266], [4.447, 2.524, 7.977], [1.002, 2.716, 5.213], [3.286, 2.634, 12.404], [7.64, 2.117, 11.088], [8.086, 0.843, 7.936], [1.534, 7.704, 9.718], [3.244, 1.565, 8.506], [6.092, 9.52, 7.782], [1.597, 4.182, 11.284], [9.304, 9.105, 7.985], [6.905, 5.936, 5.979], [1.547, 9.244, 5.817], [5.449, 5.414, 8.229], [9.769, 4.477, 8.446], [0.288, 3.91, 7.346], [2.596, 6.413, 5.94], [6.519, 0.24, 12.338], [10.462, 9.365, 5.538], [7.911, 10.084, 10.184], [6.982, 0.121, 6.952], [2.394, 7.407, 12.239], [4.167, 4.443, 10.517], [2.14, 1.703, 5.828], [9.316, 4.151, 11.546], [9.97, 9.012, 15.165], [4.805, 9.402, 8.753], [7.857, 9.764, 5.884], [8.956, 3.284, 9.148], [9.996, 10.475, 15.921], [8.753, 5.523, 7.756], [1.642, 5.239, 5.342], [2.714, 1.139, 12.779], [5.622, 3.816, 6.077], [9.032, 7.354, 5.921], [8.516, 5.862, 6.192], [7.831, 0.577, 11.476], [4.952, 2.414, 6.426], [0.083, 0.074, 11.38], [9.152, 8.893, 6.35], [4.192, 6.049, 5.92], [2.104, 0.169, 5.276], [2.278, 7.878, 5.235], [9.487, 4.816, 5.331], [2.822, 2.178, 9.926], [0.285, 8.992, 11.504], [5.515, 5.344, 6.593], [2.284, 7.912, 8.317], [5.17, 9.542, 10.343], [2.138, 6.531, 7.495], [2.01, 1.713, 7.464], [8.946, 10.372, 8.953], [1.152, 7.671, 11.284], [0.178, 4.941, 11.1], [8.156, 3.513, 10.541], [3.814, 0.082, 8.344], [1.738, 9.137, 7.42], [0.084, 5.303, 9.543], [9.253, 0.457, 12.244], [5.565, 6.647, 10.491], [3.811, 0.07, 12.28], [5.209, 9.854, 11.94], [0.465, 4.179, 5.756], [3.65, 2.209, 5.478], [5.374, 8.604, 12.944], [7.521, 10.731, 23.275], [2.273, 3.72, 23.292], [7.882, 8.983, 19.224], [2.273, 10.724, 23.28], [4.716, 7.217, 23.341], [2.604, 9.0, 19.18], [6.145, 3.72, 21.801], [9.96, 3.724, 23.338], [7.52, 3.727, 23.268], [0.9, 10.725, 21.808], [9.962, 7.227, 23.332], [2.134, 4.714, 14.869], [1.201, 5.388, 17.749], [0.831, 8.98, 14.263], [3.848, 1.859, 17.585], [5.163, 3.671, 17.909], [7.784, 5.387, 19.218], [2.273, 7.227, 23.291], [4.716, 3.715, 23.336], [0.902, 3.726, 21.817], [2.61, 5.536, 19.202], [8.95, 3.691, 19.566], [10.286, 5.475, 21.523], [5.168, 10.715, 17.865], [2.309, 8.972, 21.329], [1.164, 10.809, 19.619], [6.424, 10.712, 19.625], [3.729, 10.702, 19.413], [7.557, 8.974, 21.324], [10.309, 7.035, 17.954], [10.284, 8.976, 21.517], [1.171, 7.316, 19.523], [2.312, 5.477, 21.336], [8.815, 8.975, 22.906], [3.565, 1.967, 22.914], [7.776, 1.957, 19.22], [5.708, 7.157, 15.951], [7.559, 5.482, 21.32], [2.558, 1.94, 19.208], [4.716, 10.717, 23.339], [8.899, 7.095, 19.426], [9.962, 10.725, 23.332], [8.812, 1.975, 22.903], [7.556, 1.976, 21.317], [1.288, 2.202, 17.505], [6.439, 7.252, 19.625], [10.284, 1.978, 21.519], [5.029, 1.968, 21.517], [4.691, 3.598, 15.931], [6.448, 5.335, 17.729], [5.034, 5.471, 21.526], [3.565, 8.967, 22.914], [6.407, 3.654, 19.667], [5.26, 7.236, 17.978], [8.812, 5.475, 22.906], [10.39, 10.751, 17.922], [6.146, 10.721, 21.806], [1.166, 3.665, 19.711], [6.454, 1.953, 17.646], [5.379, 5.504, 13.612], [2.309, 1.98, 21.329], [5.033, 8.969, 21.523], [9.187, 5.326, 17.615], [7.522, 7.226, 23.285], [8.937, 10.787, 19.409], [0.903, 7.226, 21.814], [6.151, 7.221, 21.811], [3.568, 5.468, 22.919], [10.392, 3.733, 18.16], [9.477, 8.924, 17.95], [3.715, 7.247, 19.474], [3.969, 5.594, 17.62], [10.32, 7.499, 15.916], [4.496, 6.741, 12.27], [4.949, 10.426, 15.792], [3.034, 7.482, 14.942], [2.51, 1.028, 14.37], [2.778, 9.499, 15.606], [2.718, 2.743, 15.746], [1.542, 9.448, 17.458], [4.013, 8.888, 17.621], [6.638, 9.066, 17.59], [8.476, 8.841, 14.583], [1.218, 6.683, 14.293], [7.45, 5.453, 14.825], [3.664, 3.723, 19.313], [4.154, 5.629, 15.363], [6.377, 8.95, 15.086], [9.229, 2.072, 17.615], [8.07, 1.696, 15.425]]}, "notes_on_the_results": {"known_limit": "Where our DFT code holds a lanthanide's 4f shell in the core, it uses pslibrary's PAW files with an added f projector. That projector was set by agreement with VASP, so a repeat in VASP isn't wholly independent. "}, "run_times": ["melt and quench of 2 cells with the learned potential PET-MAD, 64 runs (162 atoms): 2,609 to 7,715 s each on 4 vCPUs (AMD EPYC, Intel Xeon).", "r²SCAN relaxation in our DFT code, 124 runs (162 atoms): 99 to 851 s each on 16 vCPUs (AMD EPYC, Intel Xeon).", "HSE06 single point in our DFT code, 4 runs (162 atoms): 441 to 795 s each on 16 vCPUs (AMD EPYC, Intel Xeon)."]}